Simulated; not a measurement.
{"formula": "Ce3Tb5N8", "space_group": "R-3m", "property": "band gap", "method": {"name": "HSE06, without phonons or spin–orbit coupling", "program": "our DFT code", "known_error": "In our tests HSE06 left no gap in two magnets that are measured to have one of about 1 eV or more."}, "notes": ["The calculation keeps the crystal's symmetry, so it could miss a gap that needs orbitals or charges to order, or atoms to pair.", "The remaining notes are on the crystal's structure and ground state.", "Tb is calculated as trivalent, with its 4f electrons held in the core, so their moment and levels are left out. Its PAW file is pslibrary's, regenerated with an added f projector that was set by agreement with VASP.", "r²SCAN leaves the 4f electron of trivalent Ce at the Fermi level, which can make an insulator a metal. A partly filled 4f shell has several states in r²SCAN, and a calculation can end in one that is up to 0.1 eV per atom above the lowest.", "r²SCAN can give a metal moments that are too large, or that the real one lacks, and can choose the wrong order."], "caution": "The crystal's structure or ground state is in some doubt; see the notes after the results.", "values": {"band_gap_eV": 0.0, "sizes_of_the_largest_moments_within_atomic_spheres_μB": {"Ce": 0.81}}, "structure": {"cell": {"a": 7.038, "c": 17.267}, "sites": [["Ce", "9d", 0.5, 0, 0.5], ["Tb", "3a", 0, 0, 0], ["Tb", "3b", 0, 0, 0.5], ["Tb", "9e", 0.5, 0, 0], ["N", "6c", 0, 0, 0.2515], ["N", "18h", 0.1669, 0.8331, 0.0831]], "relaxed_in": "r²SCAN", "starting_structure": "a calculated one from the Alexandria database"}, "ground_state": {"method": "r²SCAN", "program": "our DFT code", "energy_above_hull_meV_per_atom": 8, "band_gap_eV": 0.0, "magnetic_order_without_the_4f_moments_of_Tb": "antiferromagnetic", "kind_of_order_is_decided_in_this_method": false}, "notes_on_the_results": {"notes": ["The remaining notes are on the crystal's structure and ground state.", "The magnetic order is undecided, since the lowest states are too close to rank with confidence."]}, "run_times": {"this_property": ["Our DFT code, HSE06 single point with band energies, 2 runs (32 atoms, 32 k-points, bands at 4 k-points, spin-polarised): 19 to 32 min each on 32 vCPUs (AMD EPYC).", "Our DFT code, PBEsol+U single point, 2 runs (32 atoms, 4 k-points, spin-polarised): 17 s to 5.9 min each on 4 vCPUs (AMD EPYC).", "Our DFT code, PBEsol+U search for the lowest filling of the orbitals (32 atoms, 4 k-points, spin-polarised, light settings): 7.6 min on 4 vCPUs (AMD EPYC).", "Together these used 28 vCPU-hours."]}}